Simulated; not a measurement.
{"formula": "CaCo2Ga", "space_group": "P6_3/mmc", "property": "electric field gradients and quadrupole couplings", "method": {"name": "r²SCAN", "program": "dft", "known_error": "In our tests on 74 crystals, none a known magnet or with a U, 83 quadrupole couplings lay typically 10% from the measured ones, but small ones can be far off, and in four salts with nearly degenerate d orbitals Fe's Mössbauer splittings were mostly 1.6 to 3 times too large."}, "notes": ["The gradients are for atoms at rest. Vzz is the tensor's principal value of largest size. A coupling is the size of eQVzz/h, for the isotope's tabulated quadrupole moment Q (Stone, IAEA, INDC(NDS)-0833, 2021).", "The gradients are those of the magnetic state, whose order, uneven filling of the orbitals or slight distortion can give a site a gradient or an asymmetry that the structure's symmetry forbids. Where it makes a site's atoms differ, the largest is given. An NQR line leaves out the hyperfine field of that order, which would split it.", "The remaining notes are on the crystal's structure and ground state.", "r²SCAN puts the magnetic metals Cr, Fe and Co too low in energy beside many of their compounds, so one that has been made can seem unstable, most of all where that element is among its competing phases.", "r²SCAN can give a metal moments that are too large, or that the real one lacks, and can choose the wrong order."], "caution": "Some of these results are doubtful; see the notes after them.", "values": {"sites": {"Ca": {"Vzz_1e21_V_per_m2": -5.1, "asymmetry": 0.0, "isotope": "43Ca", "quadrupole_coupling_size_MHz": 5.04, "highest_NQR_line_MHz": 1.08}, "Co": {"Vzz_1e21_V_per_m2": 1.74, "asymmetry": 0.0, "isotope": "59Co", "quadrupole_coupling_size_MHz": 17.7, "highest_NQR_line_MHz": 3.79}, "Ga": {"Vzz_1e21_V_per_m2": 15.1, "asymmetry": 0.0, "Vzz_axis": "along c", "isotope": "69Ga", "quadrupole_coupling_size_MHz": 62.3, "highest_NQR_line_MHz": 31.1}}}, "structure": {"cell": {"a": 4.133, "c": 10.177}, "sites": [["Ca", "2c", "1/3", "2/3", 0.25], ["Co", "4f", "1/3", "2/3", 0.5194], ["Ga", "2a", 0, 0, 0]], "relaxed_in": "r²SCAN", "starting_structure": "a calculated one from the Alexandria database"}, "ground_state": {"method": "r²SCAN", "program": "dft", "energy_above_hull_meV_per_atom": 105, "magnetic_order": "antiferromagnetic", "kind_of_order_is_decided_in_this_method": false}, "notes_on_the_results": {"notes": ["By Löwdin's projections, Ga's p orbital along the axis of Vzz holds 0.91 electrons, and the two across it 1.02 each on average. These counts move charge from anions to cations, so they compare only between sites with like neighbours, and to about 0.03 electron. In our tests an imbalance of under 0.2 electron followed the gradient poorly.", "At Ca and Co, a coarser mesh of k-points may change the gradient by up to a quarter, or by 0.04 × 10²¹ V/m² where it is small.", "The remaining notes are on the crystal's structure and ground state.", "The magnetic order is undecided, since the lowest states are too close to rank with confidence."]}, "run_times": {"this_property": ["r²SCAN single point with electric field gradients, 2 runs (8 atoms, spin-polarised): 32 s (1,792 k-points) and 63 s (3,200 k-points) on 16 vCPUs (Intel Xeon).", "r²SCAN single point (8 atoms, 720 k-points, spin-polarised): 27 s on 16 vCPUs (Intel Xeon).", "Together these used 33 vCPU-minutes."]}}